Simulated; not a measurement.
{"formula": "Ca2BiPtO6", "space_group": "P2_1/c", "property": "band gap", "method": {"name": "HSE06, without phonons or spin–orbit coupling", "program": "dft", "known_error": "We have no test on such magnets, and in our tests on 44 magnetic insulators of 3d metals HSE06 missed the measured gap by 0.7 eV on average."}, "notes": ["The least direct gap is taken within one spin.", "Spin–orbit coupling, which is left out, may narrow or close this gap.", "In our tests on 266 insulators with bismuth, it took 0.45 eV off the gap in the median, and up to 1.7.", "HSE06 with spin–orbit coupling isn't set up here for magnets.", "Coordinates of k are in the reciprocal axes of the conventional cell.", "The remaining notes are on the crystal's structure and ground state.", "Without a U, r²SCAN can turn an insulating oxide or halide with moments into a metal.", "r²SCAN can give a metal moments that are too large, or that the real one lacks, and can choose the wrong order."], "caution": "Some of these results are doubtful; see the notes after them.", "values": {"band_gap_eV": 0.33, "gap_type": "between opposite spins", "valence_top_at": "zone-boundary point k = (0, 0.5, 0.5)", "conduction_bottom_at": "Γ", "least_direct_gap_eV": 1.04, "least_direct_gap_at": "Γ", "band_gap_with_spin_orbit_eV": null, "sizes_of_the_largest_moments_within_atomic_spheres_μB": {"O": 0.13, "Pt": 0.1}}, "structure": {"cell": {"a": 5.582, "b": 5.834, "c": 9.668, "beta": 124.1}, "sites": [["Ca", "4e", 0.2736, 0.0641, 0.7519], ["Bi", "2a", 0, 0, 0], ["Pt", "2d", 0.5, 0, 0.5], ["O", "4e", 0.1436, 0.0527, 0.2665], ["O", "4e", 0.2713, 0.6882, 0.0634], ["O", "4e", 0.3876, 0.2106, 0.0657]], "relaxed_in": "r²SCAN", "starting_structure": "a calculated one from the Alexandria database"}, "ground_state": {"method": "r²SCAN", "program": "dft", "energy_above_hull_meV_per_atom": 61, "band_gap_eV": 0.0, "band_gap_with_spin_orbit_eV": 0.0, "magnetic_order": "ferromagnetic", "kind_of_order_is_decided_in_this_method": false}, "notes_on_the_results": {"notes": ["The valence top is in the majority spin, and the conduction bottom in the other.", "HSE06 can hold up moments and open a false gap in a compound of a 4d or 5d metal that is really a metal, as many ruthenates and molybdates are.", "The remaining notes are on the crystal's structure and ground state.", "Spin–orbit coupling takes the ground state's density of states at the Fermi level from 0.08 to 0.14 per eV per atom."]}, "run_times": {"this_property": ["HSE06 single point with band energies, 2 runs (20 atoms, 60 k-points, spin-polarised): 73 s (bands at 7 k-points) and 94 s (bands at 5 k-points) on 16 vCPUs (AMD EPYC).", "PBEsol+U single point (20 atoms, 12 k-points, spin-polarised): 12 s on 4 vCPUs (AMD EPYC).", "HSE06 single point (20 atoms, 60 k-points, spin-polarised): 55 s on 16 vCPUs (AMD EPYC).", "Together these used 60 vCPU-minutes."]}}